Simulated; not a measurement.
{"formula": "BaSbO3", "space_group": "R-3", "property": "electric field gradients and quadrupole couplings", "method": {"name": "r²SCAN", "program": "dft", "known_error": "In our tests on 74 crystals, 83 quadrupole couplings of various elements lay typically 10% from the measured ones, and within 25% four times in five, though small ones can be far off."}, "notes": ["The gradients are for atoms at rest. Vzz is the tensor's principal value of largest size. A coupling is the size of eQVzz/h, for the isotope's tabulated quadrupole moment Q (Stone, IAEA, INDC(NDS)-0833, 2021). A site's number counts its element's sites in the structure's order.", "Spin–orbit coupling is left out, which can move the gradients at and beside Sb. In our tests it moved some heavy elements' by next to nothing, and Bi's in Bi₂Se₃ by over half."], "values": {"sites": {"Ba": {"Vzz_1e21_V_per_m2": 1.32, "asymmetry": 0.0, "isotope": "137Ba", "quadrupole_coupling_size_MHz": 7.53, "highest_NQR_line_MHz": 3.76}, "Sb1": {"Vzz_1e21_V_per_m2": 0.048, "asymmetry": 0.0, "Vzz_axis": "along c", "isotope": "121Sb", "quadrupole_coupling_size_MHz": 0.626, "highest_NQR_line_MHz": 0.188}, "Sb2": {"Vzz_1e21_V_per_m2": 0.039, "asymmetry": 0.0, "Vzz_axis": "along c", "isotope": "121Sb", "quadrupole_coupling_size_MHz": 0.511, "highest_NQR_line_MHz": 0.153}, "O": {"Vzz_1e21_V_per_m2": 9.98, "asymmetry": 0.02, "isotope": "17O", "quadrupole_coupling_size_MHz": 6.18, "highest_NQR_line_MHz": 1.85}}}, "structure": {"cell": {"a": 6.007, "c": 14.652}, "sites": [["Ba", "6c", 0, 0, 0.2502], ["Sb", "3a", 0, 0, 0], ["Sb", "3b", 0, 0, 0.5], ["O", "18f", 0.0192, 0.4816, 0.2457]], "relaxed_in": "r²SCAN", "starting_structure": "a calculated one from the Open Quantum Materials Database"}, "ground_state": {"method": "r²SCAN", "program": "dft", "energy_above_hull_meV_per_atom": 69, "magnetic_order": "none"}, "notes_on_the_results": {"notes": ["By Löwdin's projections, Sb1's p orbital along the axis of Vzz holds 0.54 electrons, and the two across it 0.54 each on average; Sb2's p orbital along the axis of Vzz holds 0.60 electrons, and the two across it 0.60 each on average. These counts move charge from anions to cations, so they compare only between sites with like neighbours, and to about 0.03 electron. In our tests an imbalance of under 0.2 electron followed the gradient poorly.", "The remaining notes are on the crystal's structure and ground state.", "At its size, the gap in r²SCAN is typically 20 to 40% too narrow, by our tests, and can be under half the real one."]}, "run_times": {"this_property": ["r²SCAN single point with electric field gradients (10 atoms, 7×7×7 k-mesh): 11 s on 4 vCPUs (AMD EPYC).", "r²SCAN single point (10 atoms, 7×7×7 k-mesh): 18 s on 4 vCPUs (AMD EPYC).", "Together these used 1.9 vCPU-minutes."]}}